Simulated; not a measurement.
{"formula": "Sr2YInTe5", "space_group": "Cmc2_1", "property": "spin–orbit splittings at the band edges", "method": {"name": "r²SCAN with spin–orbit coupling", "program": "dft", "known_error": "In our tests on 11 semiconductors with no atom heavier than tellurium, r²SCAN's split-off energies were typically 5% under the measured ones (in Carrier and Wei, arXiv:cond-mat/0403409), while its gaps are usually too narrow, and its spin splittings have had only one test against measurement (Sakano et al., arXiv:1205.3005)."}, "notes": ["The bands, and so the gap, were made self-consistent with spin–orbit coupling, with no atom moved.", "Coordinates of k are in the reciprocal axes of the conventional cell.", "The remaining notes are on the crystal's structure and ground state.", "The gap in r²SCAN+rVV10 is typically 20 to 30% too narrow, by our tests.", "With spin–orbit coupling a gap in r²SCAN+rVV10 is usually too narrow, so it needn't be nearer the real one than the gap without."], "values": {"r²SCAN_gap_without_the_coupling_eV": 1.27, "r²SCAN_gap_with_the_coupling_eV": 1.04, "valence_top_at": "near k = (0.01, 0.01, 0)", "conduction_bottom_at": "near k = (0.01, 0.01, 0)", "valence_spin_splitting_meV": 0, "valence_spin_splitting_coefficient_α_eV_Å": 0.09, "conduction_spin_splitting_meV": 12, "conduction_spin_splitting_coefficient_α_eV_Å": 0.62}, "structure": {"cell": {"a": 4.44, "b": 19.789, "c": 13.909}, "sites": [["Sr", "4a", 0, 0.1178, 0], ["Sr", "4a", 0, 0.1302, 0.3611], ["Y", "4a", 0, 0.209, 0.6591], ["In", "4a", 0, 0.4447, 0.2423], ["Te", "4a", 0, 0.0482, 0.6212], ["Te", "4a", 0, 0.2898, 0.0095], ["Te", "4a", 0, 0.3095, 0.3176], ["Te", "4a", 0, 0.3602, 0.6778], ["Te", "4a", 0, 0.495, 0.9175]], "relaxed_in": "r²SCAN+rVV10", "starting_structure": "a calculated one from the Alexandria database"}, "ground_state": {"method": "r²SCAN+rVV10", "program": "dft", "energy_above_hull_meV_per_atom": 12, "magnetic_order": "none"}, "notes_on_the_results": {"notes": ["Without the coupling, the valence edge at Γ has three levels within 39 meV. With it, the second pair of levels there lies 34 meV lower than the first, and the third 357 meV lower. The closest fit to one threefold level has a split-off energy of 339 meV. That doesn't count as a value, since without the coupling another level lies 337 meV lower, and the coupling here may be strong enough to mingle the two.", "Without the coupling, the conduction edge isn't a threefold level that lies clear of the other bands, so it gets no split-off energy.", "Spins at the valence edge: the band's two branches lie within 1 meV of each other. Near Γ they part by 2αk, with a linear coefficient α of 0.09 eV Å along [1 0 0] and next to nothing across it. The two branches carry next to no spin. What they have is about 3% of a full spin, and its share on one axis, 96%, doesn't count.", "Spins at the conduction edge: the band's two branches lie 12 meV apart. The edge lies 0.010 Å⁻¹ from Γ, where time reversal makes them meet, and 3.4 meV lower than the band there. Near Γ they part by 2αk, with a linear coefficient α of 0.62 eV Å along [1 0 0] and next to nothing across it. The spins keep mostly to one axis, along [0 1 0]. Their component along it makes up 99% of their squared length, with each direction of k weighted by its splitting squared. Rashba's pattern makes up 57% of the spins' squared length, with the same weights."]}, "run_times": {"this_property": ["r²SCAN single point, 2 runs (18 atoms): 38 s (20 k-points) and 1.8 min (80 k-points) on 4 vCPUs (Intel Xeon).", "r²SCAN single point with band energies (18 atoms, 20 k-points, bands at 54 k-points): 75 s on 16 vCPUs (Intel Xeon).", "r²SCAN single point with band energies (18 atoms, 20 k-points, bands at 10 k-points): 73 s on 4 vCPUs (Intel Xeon).", "r²SCAN+SOC single point with band energies (18 atoms, 20 k-points, with a search for the band edges over many further k-points): 5.0 min on 16 vCPUs (Intel Xeon).", "Together these used 1.9 vCPU-hours."]}}